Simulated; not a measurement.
{"material": "amorphous SiO₂/largely crystalline HfO₂ with an oxide layer of 75% Sn and 25% Mg", "family": "dipole layers between amorphous silica and largely crystalline hafnia", "design": {"dopant": "Sn", "codopant": "Mg", "share": 25}, "added_cations_1e14_per_cm2": {"Mg": 1.81, "Sn": 5.44}, "method": "Learned potentials made this structure. NEP89 quenched the two films, and PET-MAD relaxed them, and then, with every mass set to 25 u, melted the middle of the stack at 5000 K, held it at 3200 K for 4.5 ps, cooled it to 1400 K in 9 ps and then to 100 K, and relaxed it. r²SCAN at 500 eV (PAW, Γ point, dipole correction) then relaxed it for up to 12 steps, towards 0.12 eV/Å. Atoms tagged 0 stayed where the potentials put them, and those tagged 2 moved as one body. The undoped stacks' and crystalline oxides' values were calculated beforehand in the DFT code, with the same PAW files. A threshold shift is the vacuum step of a blank, which is the same stack with a layer of HfO₂, less this stack's.", "check_against_measurements": "This method missed its check: for six elements, differences between mean shifts were 0.32 V off, where 0.25 was allowed and predicting no change gives 0.44. That supports a large change's direction, and not its size. The other quantities are unchecked. No measured shift was compared for Sn.", "limits": "There is no silicon channel, gate metal or fixed charge, and the layer was put at the interface by hand. The potentials have no explicit long-range electrostatics. PET-MAD's energies favour large dipoles more than r²SCAN's do, so it probably exaggerates differences between layers. The slab's free faces can set its gap. The melt's height is fixed by an assumed volume for each oxide, which the added thickness mostly repeats.", "note": "This is one small glass. Its step scatters from glass to glass by 0.6 to 1.2 V, depending on the layer, so only the mean of many is a prediction. A state's shares are as the DFT code divides it among the atoms, and another division would give other shares.", "zero_of_the_shifts": "The blank only adds HfO₂ to HfO₂, which should shift nothing, yet its vacuum step lies 0.26 ± 0.05 V from that of the stack with no layer, for an unknown cause. So the zero of these shifts is unsure by about that much, and those from the blank were mostly more negative than the measured ones. This layer's mean shift is negative from the blank and positive from the stack with no layer, so the calculation doesn't show which way it moves a threshold.", "threshold_shift_of_all_cells_V": {"mean": -0.098, "standard_error": 0.077, "cells": 116, "mean_from_the_stack_with_no_layer": 0.179}, "r2SCAN": {"vacuum_step_hafnia_less_silica_eV": -2.101, "slab_gap_eV": 2.824, "highest_filled_state_shares": {"Si": 0.01, "O": 0.96, "Hf": 0.03, "Sn": 0.01, "Mg": 0.0}, "lowest_empty_state_shares": {"Si": 0.02, "O": 0.55, "Hf": 0.03, "Sn": 0.38, "Mg": 0.01}, "threshold_shift_V": -0.301, "largest_force_left_eV_per_angstrom": 0.093, "dopants": {"Mg": {"effective_coordination_number": 4.32, "oxygen_bond_angstrom": 2.055, "share_of_its_oxygens_on_Si": 0.22, "share_of_its_oxygens_on_Hf": 0.78}, "Sn": {"effective_coordination_number": 4.6, "oxygen_bond_angstrom": 1.994, "share_of_its_oxygens_on_Si": 0.5, "share_of_its_oxygens_on_Hf": 0.46}}, "Si_O_Si_bridges": 42, "oxygens_on_one_Si": 13, "O_O_bonds": 0}, "structure_from_the_learned_potentials": {"cell_angstrom": [10.5, 10.5, 29.0], "elements": "Si O O O O O Si Si Si O O Si O O O O Si O Si O O Si Si O O O Si O O Si O O Si Si O Si O Si O O Si Si Si O O O O O Si O O O O O O O O O Si O O O Si O Si O Si O O O Si O Hf Hf Hf O O O O O O O O O O O O Hf Hf Hf O O Hf Hf Hf O Hf Hf O Hf Hf O O O O O Hf O O O Hf Hf O Hf O O O Hf O Hf O O O O O O O O Hf O O O O O O Hf Hf Hf O Hf O O O O Sn O O Sn O Sn O Sn O O Sn O O O O Mg O Mg O Sn O O", "tags": "1110001011101001010110000001010001111000110010010101001010110110100101012222112221122111111211222121212111221111211122122111122222122121222111221111111111111111111111", "positions_angstrom": [[2.536, 6.77, 11.032], [9.177, 5.278, 9.863], [6.268, 9.178, 10.217], [1.648, 9.165, 5.632], [3.771, 7.743, 5.254], [7.476, 1.032, 5.895], [4.883, 2.459, 15.346], [8.667, 5.42, 8.308], [10.344, 5.43, 10.975], [0.116, 9.104, 12.357], [5.356, 3.241, 11.167], [5.131, 8.196, 6.041], [3.392, 8.463, 14.663], [7.151, 5.95, 8.188], [3.136, 3.356, 7.198], [9.045, 0.647, 12.146], [9.757, 3.975, 6.286], [9.774, 5.881, 12.429], [4.71, 3.02, 7.17], [2.969, 2.476, 10.551], [1.918, 4.335, 9.348], [0.182, 9.459, 6.248], [2.316, 7.725, 5.951], [6.136, 0.165, 7.918], [9.752, 8.157, 5.911], [8.655, 4.036, 7.475], [6.038, 0.501, 6.358], [7.809, 8.151, 11.984], [9.465, 2.635, 5.481], [2.163, 3.848, 10.968], [4.958, 1.707, 6.232], [1.26, 6.576, 5.531], [10.224, 6.617, 6.096], [6.454, 8.969, 11.84], [5.146, 8.293, 12.506], [4.532, 2.315, 10.144], [2.325, 4.148, 18.666], [5.891, 5.716, 7.2], [1.317, 1.88, 8.499], [0.708, 3.971, 7.003], [6.123, 0.139, 9.534], [7.822, 2.776, 14.273], [0.189, 0.71, 8.658], [9.818, 6.382, 7.667], [1.436, 9.734, 16.38], [0.458, 9.828, 7.824], [9.933, 0.17, 5.532], [4.721, 0.713, 10.122], [9.016, 1.282, 6.249], [0.586, 4.025, 11.39], [6.062, 6.858, 6.026], [0.173, 0.304, 10.217], [9.345, 1.273, 7.869], [4.539, 5.926, 8.091], [3.457, 7.495, 9.925], [2.402, 7.455, 7.561], [0.988, 6.555, 10.601], [9.585, 5.311, 5.358], [0.03, 0.142, 11.841], [4.71, 2.213, 13.716], [4.741, 8.423, 7.612], [6.604, 10.472, 12.537], [3.674, 8.706, 13.062], [5.104, 2.772, 8.714], [7.562, 1.118, 11.857], [5.697, 9.625, 5.535], [1.774, 3.389, 8.068], [2.648, 3.403, 12.797], [5.662, 4.224, 6.6], [8.737, 4.087, 14.443], [3.788, 7.325, 8.368], [7.255, 1.122, 10.253], [4.328, 4.535, 23.306], [7.828, 9.787, 23.324], [6.078, 1.87, 22.209], [7.828, 0.755, 21.932], [1.183, 4.81, 15.857], [6.02, 9.998, 19.643], [6.08, 8.493, 23.693], [4.329, 3.282, 21.721], [7.832, 8.536, 21.739], [4.868, 4.732, 18.481], [8.382, 1.374, 14.939], [6.076, 5.682, 23.738], [6.075, 0.436, 23.745], [0.386, 7.36, 17.77], [5.705, 1.284, 16.182], [2.803, 4.877, 16.841], [4.164, 8.761, 19.578], [6.223, 6.182, 18.239], [2.575, 7.477, 20.108], [4.328, 0.754, 21.924], [0.857, 2.937, 19.478], [2.55, 0.533, 17.354], [4.328, 9.789, 23.321], [0.828, 0.756, 21.925], [0.828, 4.536, 23.311], [8.035, 3.344, 19.627], [4.33, 8.534, 21.737], [7.087, 5.534, 15.023], [7.826, 4.534, 23.309], [7.827, 7.596, 18.107], [2.578, 0.439, 23.742], [6.132, 7.402, 20.124], [4.337, 9.872, 17.444], [7.58, 5.224, 19.424], [2.58, 7.125, 22.218], [9.574, 3.243, 23.684], [6.042, 2.356, 19.986], [4.123, 3.788, 15.861], [4.128, 3.282, 19.582], [0.791, 8.49, 19.569], [9.581, 8.495, 23.694], [7.759, 8.819, 19.619], [9.598, 7.218, 20.074], [2.951, 6.874, 16.57], [7.829, 6.01, 21.926], [9.577, 1.873, 22.213], [7.945, 5.37, 16.918], [9.58, 7.126, 22.219], [2.58, 5.683, 23.739], [2.348, 9.801, 19.108], [9.631, 9.723, 19.375], [7.64, 10.25, 17.506], [2.555, 2.096, 20.195], [2.579, 3.243, 23.677], [0.823, 3.283, 21.727], [9.579, 0.438, 23.746], [2.578, 1.872, 22.207], [7.828, 3.283, 21.724], [9.915, 4.305, 18.969], [9.578, 5.683, 23.739], [0.83, 6.008, 21.925], [6.154, 8.98, 15.086], [0.828, 8.533, 21.737], [9.262, 6.096, 18.284], [0.828, 9.79, 23.32], [6.079, 7.125, 22.217], [6.077, 3.241, 23.678], [6.025, 1.011, 18.294], [9.568, 2.005, 20.096], [5.697, 6.442, 16.189], [4.329, 6.008, 21.92], [2.578, 8.495, 23.691], [9.389, 7.732, 13.074], [8.231, 6.982, 14.494], [0.978, 1.128, 12.702], [1.343, 7.84, 15.966], [3.389, 10.239, 12.716], [7.159, 0.004, 15.595], [4.728, 7.569, 18.157], [2.749, 1.42, 13.48], [6.464, 3.311, 15.062], [5.695, 5.426, 13.502], [4.658, 8.192, 16.205], [4.148, 1.85, 18.183], [0.827, 1.57, 18.002], [7.436, 2.493, 12.715], [3.135, 5.232, 11.342], [9.379, 0.845, 18.276], [7.746, 2.154, 18.091], [10.415, 5.132, 14.374], [2.653, 7.638, 12.37], [4.586, 4.092, 12.737], [3.174, 1.432, 15.494], [0.353, 7.145, 14.47]]}, "structure_after_r2SCAN": {"cell_angstrom": [10.5, 10.5, 29.0], "elements": "Si O O O O O Si Si Si O O Si O O O O Si O Si O O Si Si O O O Si O O Si O O Si Si O Si O Si O O Si Si Si O O O O O Si O O O O O O O O O Si O O O Si O Si O Si O O O Si O Hf Hf Hf O O O O O O O O O O O O Hf Hf Hf O O Hf Hf Hf O Hf Hf O Hf Hf O O O O O Hf O O O Hf Hf O Hf O O O Hf O Hf O O O O O O O O Hf O O O O O O Hf Hf Hf O Hf O O O O Sn O O Sn O Sn O Sn O O Sn O O O O Mg O Mg O Sn O O", "tags": "1110001011101001010110000001010001111000110010010101001010110110100101012222112221122111111211222121212111221111211122122111122222122121222111221111111111111111111111", "positions_angstrom": [[2.464, 6.805, 11.006], [9.121, 5.277, 9.865], [6.18, 9.198, 10.207], [1.648, 9.165, 5.632], [3.771, 7.743, 5.254], [7.476, 1.032, 5.895], [4.75, 2.545, 15.29], [8.667, 5.42, 8.308], [10.278, 5.451, 10.968], [-0.035, 9.148, 12.383], [5.287, 3.281, 11.151], [5.131, 8.196, 6.041], [3.217, 8.589, 14.593], [7.151, 5.95, 8.188], [3.136, 3.356, 7.198], [8.969, 0.743, 12.125], [9.757, 3.975, 6.286], [9.679, 5.905, 12.409], [4.71, 3.02, 7.17], [2.919, 2.5, 10.556], [1.896, 4.344, 9.346], [0.182, 9.459, 6.248], [2.316, 7.725, 5.951], [6.136, 0.165, 7.918], [9.752, 8.157, 5.911], [8.655, 4.036, 7.475], [6.038, 0.501, 6.358], [7.691, 8.119, 11.941], [9.465, 2.635, 5.481], [2.096, 3.873, 10.969], [4.958, 1.707, 6.232], [1.26, 6.576, 5.531], [10.224, 6.617, 6.096], [6.354, 8.974, 11.823], [5.035, 8.328, 12.496], [4.478, 2.336, 10.13], [2.07, 4.242, 18.573], [5.891, 5.716, 7.2], [1.317, 1.88, 8.499], [0.708, 3.971, 7.003], [6.056, 0.159, 9.524], [7.68, 2.826, 14.286], [0.189, 0.71, 8.658], [9.818, 6.382, 7.667], [1.154, 9.842, 16.271], [0.458, 9.828, 7.824], [9.933, 0.17, 5.532], [4.646, 0.732, 10.096], [9.016, 1.282, 6.249], [0.513, 4.046, 11.366], [6.062, 6.858, 6.026], [0.128, 0.311, 10.218], [9.345, 1.273, 7.869], [4.539, 5.926, 8.091], [3.426, 7.499, 9.918], [2.402, 7.455, 7.561], [0.917, 6.571, 10.582], [9.585, 5.311, 5.358], [-0.07, 0.175, 11.834], [4.595, 2.246, 13.674], [4.741, 8.423, 7.612], [6.554, 10.46, 12.55], [3.556, 8.783, 12.997], [5.104, 2.772, 8.714], [7.465, 1.146, 11.864], [5.697, 9.625, 5.535], [1.774, 3.389, 8.068], [2.533, 3.444, 12.763], [5.662, 4.224, 6.6], [8.584, 4.144, 14.433], [3.788, 7.325, 8.368], [7.163, 1.147, 10.266], [4.045, 4.658, 23.211], [7.545, 9.91, 23.229], [5.795, 1.993, 22.114], [7.545, 0.878, 21.836], [1.051, 4.769, 15.763], [5.724, 10.099, 19.574], [5.797, 8.616, 23.598], [4.046, 3.405, 21.626], [7.549, 8.66, 21.643], [4.587, 4.824, 18.37], [8.225, 1.423, 14.974], [5.793, 5.805, 23.643], [5.792, 0.559, 23.65], [0.132, 7.474, 17.685], [5.487, 1.324, 16.125], [2.641, 4.949, 16.759], [3.878, 8.859, 19.478], [5.963, 6.266, 18.167], [2.297, 7.582, 20.015], [4.045, 0.877, 21.829], [0.59, 3.045, 19.368], [2.286, 0.641, 17.248], [4.045, 9.912, 23.226], [0.545, 0.879, 21.829], [0.545, 4.659, 23.216], [7.774, 3.455, 19.534], [4.048, 8.657, 21.642], [6.917, 5.619, 14.981], [7.544, 4.657, 23.214], [7.56, 7.691, 18.008], [2.295, 0.562, 23.647], [5.868, 7.502, 20.029], [4.042, 9.939, 17.373], [7.322, 5.336, 19.36], [2.297, 7.248, 22.123], [9.292, 3.366, 23.589], [5.764, 2.464, 19.902], [3.962, 3.865, 15.762], [3.85, 3.381, 19.494], [0.516, 8.606, 19.482], [9.298, 8.618, 23.599], [7.48, 8.93, 19.508], [9.326, 7.324, 19.981], [2.707, 6.953, 16.472], [7.546, 6.133, 21.831], [9.294, 1.996, 22.118], [7.691, 5.419, 16.881], [9.297, 7.249, 22.124], [2.297, 5.806, 23.644], [2.062, 9.9, 19.008], [9.363, 9.83, 19.311], [7.389, 10.324, 17.505], [2.278, 2.203, 20.099], [2.296, 3.366, 23.581], [0.541, 3.406, 21.632], [9.296, 0.561, 23.65], [2.295, 1.995, 22.112], [7.545, 3.406, 21.629], [9.643, 4.408, 18.886], [9.295, 5.806, 23.644], [0.547, 6.13, 21.83], [5.955, 9.05, 15.077], [0.546, 8.656, 21.642], [9.003, 6.205, 18.214], [0.545, 9.913, 23.225], [5.796, 7.248, 22.122], [5.794, 3.364, 23.583], [5.757, 1.112, 18.238], [9.299, 2.114, 19.999], [5.473, 6.523, 16.109], [4.047, 6.131, 21.825], [2.295, 8.618, 23.596], [9.253, 7.748, 13.055], [8.066, 7.079, 14.493], [0.864, 1.151, 12.718], [1.116, 7.947, 15.91], [3.322, 10.319, 12.619], [6.971, 0.058, 15.564], [4.467, 7.647, 18.081], [2.642, 1.466, 13.425], [6.316, 3.365, 15.059], [5.57, 5.471, 13.446], [4.431, 8.271, 16.143], [3.882, 1.945, 18.097], [0.564, 1.671, 17.909], [7.288, 2.503, 12.742], [3.055, 5.275, 11.35], [9.123, 0.955, 18.202], [7.465, 2.257, 18.01], [10.302, 5.116, 14.3], [2.535, 7.712, 12.319], [4.474, 4.127, 12.692], [2.961, 1.508, 15.432], [0.19, 7.148, 14.443]]}, "run_times": ["melt and quench of 2 cells with the learned potential PET-MAD, 64 runs (166 atoms): 2,126 to 6,181 s each on 4 vCPUs (AMD EPYC, Intel Xeon).", "r²SCAN relaxation, 127 runs (166 atoms): 137 to 1,280 s each on 16 vCPUs (AMD EPYC, Intel Xeon).", "HSE06 single point, 4 runs (166 atoms): 487 to 764 s each on 16 vCPUs (AMD EPYC, Intel Xeon)."]}